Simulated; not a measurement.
{"formula": "Fe14IrGa", "space_group": "Cmmm", "property": "Bader charges", "method": {"name": "r²SCAN, with Bader's analysis of the density", "program": "our DFT code", "known_error": "In our tests on over 100 crystals, our DFT code's and VASP's mean charges of an element differed by 0.01 e in the median, and by about 0.3 e at most, in perchlorates, where our DFT code's match a calculation with all the electrons."}, "notes": ["Sites are numbered by element in the order of the structure's list, and are given only where an element's atoms differ by 0.05 e or more.", "A Bader charge is not an oxidation state: in a salt it's usually smaller, and in an alloy it also counts how the atoms share the space.", "Our own script averages the atoms' charges, and gives any maximum of the density on a bond between two like atoms of a non-metal or metalloid to those atoms.", "Electrons between the atoms, as in an electride, count as an atom's unless the density has a maximum there.", "The values leave out spin–orbit coupling.", "The remaining notes are on the crystal's structure and ground state.", "r²SCAN puts the magnetic metals Cr, Fe and Co too low in energy beside many of their compounds, so one that has been made can seem unstable, most of all where that element is among its competing phases.", "The magnetic orders were compared without spin–orbit coupling, which is strong on Ir, and can change which is lowest.", "r²SCAN can give a metal moments that are too large, or that the real one lacks, and can choose the wrong order."], "values": {"mean_charges_e": {"Fe": 0.09, "Ir": -1.24, "Ga": -0.02}, "charges_of_unlike_sites_e": {"Fe1": -0.01, "Fe2": -0.02, "Fe3": 0.05, "Fe4": 0.22, "Fe5": 0.07, "Fe6": 0.12}, "mean_basin_volumes_Å3": {"Fe": 11.6, "Ir": 18.5, "Ga": 12.9}}, "structure": {"cell": {"a": 5.816, "b": 8.198, "c": 8.131}, "sites": [["Fe", "2a", 0, 0, 0], ["Fe", "2b", 0.5, 0, 0], ["Fe", "4e", 0.25, 0.25, 0], ["Fe", "4f", 0.25, 0.25, 0.5], ["Fe", "8n", 0, 0.2482, 0.2494], ["Fe", "8o", 0.2506, 0, 0.2424], ["Ir", "2c", 0.5, 0, 0.5], ["Ga", "2d", 0, 0, 0.5]], "relaxed_in": "r²SCAN", "starting_structure": "a calculated one from the Alexandria database"}, "ground_state": {"method": "r²SCAN", "program": "our DFT code", "energy_above_hull_meV_per_atom": 12, "magnetic_order": "ferromagnetic"}, "run_times": {"this_property": ["Our DFT code, r²SCAN single point with Bader charges (16 atoms, 1,024 k-points, spin-polarised): 3.7 min on 16 vCPUs (Intel Xeon)."]}}